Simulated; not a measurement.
{"formula": "RbAmGeS4", "space_group": "P2_1", "property": "band gap", "method": {"name": "HSE06, without phonons or spin–orbit coupling", "program": "our DFT code", "known_error": "We have no test on such magnets, and in our tests on four magnetic dioxides of actinides HSE06 missed the measured gap by 0.3 eV on average."}, "notes": ["The least direct gap is taken within one spin.", "With americium this gap may depend on the code: in our one test, of its diiodide, VASP's was 0.4 eV narrower than our DFT code's.", "HSE06 with spin–orbit coupling isn't set up here for magnets.", "Spin–orbit coupling, which is left out, splits a partly filled f shell, and may change this gap markedly.", "Coordinates of k are in the reciprocal axes of the conventional cell.", "The remaining notes are on the crystal's structure and ground state.", "Nearly all the compounds of Am from which the hull is built are copies of like elements' compounds, so a missing competing phase is likelier than usual.", "A partly filled 5f shell has several states in r²SCAN, and a calculation can end in one that is up to 0.1 eV per atom above the lowest, with another gap and another ranking of the magnetic orders. In our tests against measurement, r²SCAN bound trivalent americium too weakly, by about 0.8 eV for each Am atom, and tetravalent by 0.4. So it can make americium divalent where it really isn't.", "The ground state's moments on americium are the spins alone, without the orbital moments that spin–orbit coupling brings. In trivalent americium, the usual kind, the orbital moment cancels the spin, so americium may really have no moment.", "r²SCAN puts the filled 5f levels of americium too high and the empty ones too low, so the real gap may be much wider than r²SCAN's.", "The ground state's two gaps alone don't show whether spin–orbit coupling has inverted the bands.", "r²SCAN+rVV10 can choose the wrong magnetic order, or give one to a crystal that really has none."], "caution": "The crystal's structure or ground state is in some doubt; see the notes after the results.", "values": {"band_gap_eV": 2.03, "gap_type": "indirect, but nearly direct", "valence_top_at": "Γ", "conduction_bottom_at": "zone-boundary point k = (0, 0, 0.5)", "least_direct_gap_eV": 2.04, "least_direct_gap_at": "zone-boundary point k = (0, 0, 0.5)", "band_gap_with_spin_orbit_eV": null}, "structure": {"cell": {"a": 6.572, "b": 6.738, "c": 8.867, "beta": 108.28}, "sites": [["Rb", "2a", 0.2368, 0, 0.4371], ["Am", "2a", 0.2645, 0.0313, 0.9452], ["Ge", "2a", 0.286, 0.4855, 0.1763], ["S", "2a", 0.0709, 0.4269, 0.9324], ["S", "2a", 0.091, 0.4841, 0.3359], ["S", "2a", 0.4682, 0.7487, 0.7818], ["S", "2a", 0.4816, 0.7579, 0.2001]], "relaxed_in": "r²SCAN+rVV10", "starting_structure": "a guess, made by putting other elements into another crystal's structure, with its cell estimated from like compounds, by learned potentials and a fit to DFT's volumes"}, "ground_state": {"method": "r²SCAN+rVV10", "program": "our DFT code", "energy_above_hull_meV_per_atom": 0, "band_gap_eV": 0.4, "band_gap_with_spin_orbit_eV": 0.27, "magnetic_order": "ferromagnetic", "kind_of_order_is_decided_in_this_method": false}, "notes_on_the_results": {"notes": ["Both edges belong to the majority spin.", "The remaining notes are on the crystal's structure and ground state.", "The magnetic order is undecided, since the lowest states are too close to rank with confidence."]}, "run_times": {"this_property": ["Our DFT code, HSE06 single point with band energies, 2 runs (14 atoms, 24 k-points, bands at 7 k-points, spin-polarised): 6.9 to 11 min each on 16 vCPUs (Intel Xeon).", "Our DFT code, PBEsol+U single point, 2 runs (14 atoms, 12 k-points, spin-polarised): 24 to 39 s each on 4 vCPUs (Intel Xeon).", "Our DFT code, PBEsol+U search for the lowest filling of the orbitals (14 atoms, 12 k-points, spin-polarised, light settings): 94 s on 4 vCPUs (Intel Xeon).", "Together these used 5.0 vCPU-hours."]}}